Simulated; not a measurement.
{"formula": "YInSi", "space_group": "Cmcm", "property": "orbital make-up of the electronic states", "method": {"name": "r²SCAN, with Löwdin's projections of the states", "program": "our DFT code", "known_error": "In our tests on 61 crystals, our DFT code and VASP agreed within 0.05 eV on a centre and 1 point on a share nine times in ten, but another choice of orbitals often changes a share by 10 to 60% of itself, and typically moves a centre by 0.1 eV, or by 0.3 for an early metal's d and 0.7 for a metal's p."}, "notes": ["Our DFT code projects the states on free atoms' orbitals, made orthogonal by Löwdin's method, and our own script averages over energy, so counts and shares are approximate.", "A shell's centre is the mean energy of the middle 80% of its filled states, over all its element's atoms, and its marks are the means around their 10% and 90% points. Its count includes its share of the bonds, so a formally empty shell has one too.", "Energies are from the Fermi level, and states are counted down to −17 eV. A shell may have gaps between its marks, so its centre is a mean and needn't be a level. Weight in a distant band can pull a mark far out, and the centre too.", "Densities of states are of both spins, and are converged to about 5%, except beside narrow peaks and in dips. Those at the Fermi level are averaged over about 0.1 eV, so beside a steep edge they take in its tail.", "The rest of the states lies in shells that aren't named, such as most elements' outer s, or in no orbital, as between the atoms. Most metals' empty p shells aren't projected on, so their neighbours' counts and shares take in part of that weight.", "The d shell of Y is wide enough to take in part of the neighbours' states, so its weight in the filled states and at the Fermi level can be too high.", "These states are calculated without spin–orbit coupling, which would split In 5p."], "values": {"filled_shells": {"Y 4d": {"electrons_per_atom": 2.2, "centre_eV": -2.41, "lower_mark_eV": -7.3, "upper_mark_eV": -0.4}, "In 5s": {"electrons_per_atom": 1.2, "centre_eV": -5.23, "lower_mark_eV": -8.3, "upper_mark_eV": -1.2}, "In 5p": {"electrons_per_atom": 2.0, "centre_eV": -3.04, "lower_mark_eV": -7.3, "upper_mark_eV": -0.5}, "Si 3p": {"electrons_per_atom": 2.9, "centre_eV": -3.61, "lower_mark_eV": -7.5, "upper_mark_eV": -1.4}}, "states_at_the_fermi_level_per_eV_per_atom": 0.45, "mean_states_per_eV_per_atom_in_ranges_from_the_fermi_level": {"−1.5 to 0 eV": 0.47, "−0.3 to 0 eV": 0.47, "0 to 0.3 eV": 0.47, "0 to 1.5 eV": 0.49}, "shares_at_the_fermi_level_percent": {"Y 4d": 46, "In 5p": 28, "Si 3p": 12, "In 5s": 6, "the rest": 8}, "states_at_the_fermi_level_per_eV_per_atom_of_its_element": {"Y 4d": 0.62, "In 5s": 0.084, "In 5p": 0.38, "Si 3p": 0.17}}, "structure": {"cell": {"a": 4.213, "b": 17.087, "c": 3.794}, "sites": [["Y", "4c", 0, 0.0905, 0.25], ["In", "4c", 0, 0.287, 0.25], ["Si", "4c", 0, 0.4563, 0.25]], "relaxed_in": "r²SCAN", "starting_structure": "a calculated one from the Alexandria database"}, "ground_state": {"method": "r²SCAN", "program": "our DFT code", "energy_above_hull_meV_per_atom": 78, "magnetic_order": "none"}, "notes_on_the_results": {"notes": ["Within 1.5 eV of the Fermi level the density of states, per eV and atom and averaged over about 0.1 eV, is highest (0.60) at −0.75 eV. Within 1.5 eV of the Fermi level it is lowest (0.36) at −1.45 eV."]}, "run_times": {"this_property": ["Our DFT code, r²SCAN single point with density of states (6 atoms, 9×9×9 k-mesh, 4,352-point k-mesh for the density of states): 19 s on 16 vCPUs (AMD EPYC)."]}}